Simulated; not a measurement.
{"formula": "K2MnSnBr6", "space_group": "R-3", "property": "band gap", "method": {"name": "HSE06, without phonons or spin–orbit coupling, but for the values that name the coupling", "program": "dft", "known_error": "We have no test on such magnets, and in our tests on 44 magnetic insulators of 3d metals HSE06 missed the measured gap by 0.7 eV on average."}, "notes": ["Whether the gap is direct is judged in the zone of the magnetic cell, which is twice as large as the crystal's primitive cell and folds its bands.", "Excitations within a partly filled d shell can absorb light far below this gap.", "That is with the moments along c, and is only an estimate, since a magnet's band edges may be other states in the two methods.", "The remaining notes are on the crystal's structure and ground state.", "r²SCAN+U+rVV10 can choose the wrong magnetic order, or give one to a crystal that really has none."], "values": {"band_gap_eV": 3.25, "gap_type": "indirect", "least_direct_gap_eV": 3.32, "band_gap_with_spin_orbit_eV": 3.19, "sizes_of_the_largest_moments_within_atomic_spheres_μB": {"Mn": 4.54}}, "structure": {"cell": {"a": 7.815, "c": 18.385}, "sites": [["K", "6c", 0, 0, 0.2307], ["Mn", "3a", 0, 0, 0], ["Sn", "3b", 0, 0, 0.5], ["Br", "18f", 0.0218, 0.4224, 0.7488]], "relaxed_in": "r²SCAN+U+rVV10 (U = 1.7 eV on Mn)", "starting_structure": "a calculated one from the Alexandria database"}, "ground_state": {"method": "r²SCAN+U+rVV10", "program": "dft", "energy_above_hull_meV_per_atom": 45, "band_gap_eV": 2.8, "band_gap_with_spin_orbit_eV": 2.75, "magnetic_order": "antiferromagnetic"}, "notes_on_the_results": {"notes": ["The gap with spin–orbit coupling is HSE06's, less the 0.06 eV that the coupling takes from the gap in r²SCAN+U+rVV10 on this structure."]}, "run_times": {"this_property": ["HSE06 single point with band energies (20 atoms, 18 k-points, bands at 8 k-points, spin-polarised): 42 s on 32 vCPUs (AMD EPYC).", "PBEsol+U single point (20 atoms, 4 k-points, spin-polarised): 13 s on 4 vCPUs (Intel Xeon).", "HSE06 single point (20 atoms, 18 k-points, spin-polarised): 64 s on 32 vCPUs (AMD EPYC).", "Together these used 57 vCPU-minutes."]}}